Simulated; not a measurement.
{"step": "hfac* + H2O2* → Hhfac* + OOH*", "abbreviations": {"Hhfac": "hexafluoroacetylacetone (enol), C5H2O2F6", "hfac": "hexafluoroacetylacetonate, C5HO2F6"}, "face": "Cu(111)", "about": "Part of a network of reactions for the thermal atomic layer deposition of Cu on itself. The slab was cut from the crystal at rev-vdW-DF2's lattice (a = 3.608 Å), and is 6.2 Å thick, with its lowest 50% of atoms held. In rev-vdW-DF2's tests of this slab with Cl, CO and an adatom, a finer k-mesh than the energies' moved an energy of adsorption by up to 0.02 eV (1.4%), a wider cell (where the site was the same) by 0.03 eV (2.2%), and more held layers by 0.04 eV (3.0%), where the percentages are of those energies' mean size.", "method": "Plane-wave PAW DFT in our DFT code. rev-vdW-DF2 made the structures and vibrations, from starts that learned potentials proposed, and r²SCAN+rVV10, optB88-vdW and RPBE are single points on those structures. optB88-vdW is close kin to rev-vdW-DF2, so their agreement shows little, and RPBE has no dispersion, so it binds large fragments too weakly. A star marks what is adsorbed. Each fragment is alone in its cell on a clean face, where a film that grows is crowded and rough. Energies are electronic, with no zero-point energy unless they say so. The slab is Cu100, with its lowest 50 atoms held, in a cell of 1.41 nm² by 25 Å, with a dipole correction. Its k-mesh is 2×2 shifted for structures and 3×3 shifted for energies, which are extrapolated from a Gaussian smearing of 0.2 eV. Each energy had a search for lower electronic states. rev-vdW-DF2's also tested for a magnet, and the other methods have spin only where it found one. Wavenumbers are with the slab held still, so by the reduced mass the stretch of a bond to one of its atoms is too low, by up to about half where that atom is much the lighter. Reactants and products are each at their lowest found, and apart, from runs that aren't among those timed here. Atoms count as bonded within 1.22 times the sum of their covalent radii plus 0.1 Å, and hollows of different stacking aren't told apart.", "search": "The learned potential PET-MAD began 18 scans and 40 guesses with the bonds half made, and refined the lowest, which it also tried at 24 other places. Another learned potential climbed from 32 copies of the lowest tops. DFT tried 2 of the lowest paths, and a lower one may exist. Moves between sites and conformers are taken to be faster than the step. One calculator jumped between all these structures, which is the likely cause of any warning on its trajectory's energy.", "known_errors": ["Against 15 barriers of small molecules on Ru, Rh, Ir and NiAl, derived from measurements (three are those of functionals that match molecular beams, one of them RPBE), the mean absolute error was 0.41 eV (46% of the mean size) in rev-vdW-DF2, 0.50 (55%) in r²SCAN+rVV10, 0.35 (39%) in optB88-vdW and 0.16 (18%) in RPBE. On average rev-vdW-DF2 put the 7 from the gas 0.56 eV (77%) too low, the 5 splittings on the surface 0.29 eV (31%) too low and the 3 recombinations 0.28 eV (22%) too high. In rev-vdW-DF2, 29 differences between them of over 0.2 eV (0.87 on average) were 58% off, and 86% had the right sign. So rev-vdW-DF2 missed our pass mark (0.2 eV and 25%, with differences under 50% off and 85% right in sign). RPBE met it. Trends between faces are barely tested. No measured case had a halogen, a precursor or a large ligand, or was on Mo or a silicide.", "A random 162 steps were searched again on PET-MAD alone, about three times as hard and from another seed. In rev-vdW-DF2 its top was over 0.1 eV lower (about 14% of a typical barrier) in 24, and that much higher in 11. Only 10 of the lower ones were converged saddles that lead to the products, and those were at most 0.5 eV lower.", "As a test of the program alone, VASP made r²SCAN+rVV10 single points on the same structures for 1099 steps of smaller fragments without spin. Its barriers differed from our DFT code's by a mean 0.004 eV (0.6% of their mean size), and by at most 0.03."], "outcome": "The top is a saddle that was converged on DFT's forces, with a negative curvature along its mode. DFT relaxations from its two sides gave the structures before and after it. Those could stop at 0.05 eV/Å, so either may be a shelf and no true minimum.", "top_above_the_reactants_eV": {"rev-vdW-DF2": -0.02, "r²SCAN+rVV10": 0.07, "optB88-vdW": -0.04, "RPBE": 0.02, "range": "0.11 eV, of values near zero (0.11 eV without RPBE)"}, "reaction_energy_eV": {"rev-vdW-DF2": 0.0, "r²SCAN+rVV10": 0.17, "optB88-vdW": 0.0, "RPBE": -0.14, "range": "0.31 eV, of values near zero (0.17 eV without RPBE)", "signs": "differ, but only by RPBE's"}, "rates": {"about": "By transition-state theory, at kT/h over the highest in free energy of the top and the two sides, with no tunnelling, diffusion or count of equivalent paths. Where two fragments meet, a constant is per site, and is to be multiplied by both coverages. The adsorbate's atoms vibrate harmonically on a rigid slab, with imaginary modes and those under 50 cm⁻¹ raised to that, which understates the entropy of what is loosely bound.", "°C": [200, 300, 400], "forward": {"rev-vdW-DF2_zero_point_change_to_the_top_eV": -0.03, "rev-vdW-DF2_prefactor_over_the_top_at_300_°C_per_s": "5.2e+10", "log10_rate_constant_per_s": {"rev-vdW-DF2": [11.3, 11.2, 11.0], "r²SCAN+rVV10": [9.7, 10.0, 10.3], "optB88-vdW": [11.5, 11.3, 11.2], "RPBE": [10.9, 10.8, 10.7], "range": [1.8, 1.3, 0.9], "range_without_RPBE": [1.8, 1.3, 0.9]}}, "backward": {"rev-vdW-DF2_zero_point_change_to_the_top_eV": -0.05, "rev-vdW-DF2_prefactor_over_the_top_at_300_°C_per_s": "1.1e+12", "log10_rate_constant_per_s": {"rev-vdW-DF2": [12.9, 12.7, 12.6], "r²SCAN+rVV10": [13.0, 13.1, 13.1], "optB88-vdW": [13.0, 12.9, 12.7], "RPBE": [10.9, 11.1, 11.2], "range": [2.1, 2.0, 1.9], "range_without_RPBE": [0.1, 0.4, 0.5]}}}, "in_rev-vdW-DF2": {"apart": {"hfac*": "O to 2 Cu (×2)", "H2O2*": "O to 1 Cu", "Hhfac*": "no bond to the slab", "OOH*": "O to 2 Cu; O to 1 Cu"}, "along_the_path": {"before": {"eV_against_the_top_on_the_structures_mesh": -0.25, "parting_O15–H16_Å": 1.02, "forming_O1–H16_Å": 1.62, "bonded": "O to 1 Cu (×3)"}, "top": {"eV_against_the_top_on_the_structures_mesh": 0.0, "parting_O15–H16_Å": 1.39, "forming_O1–H16_Å": 1.1, "bonded": "O to 1 Cu (×3)"}, "after": {"eV_against_the_top_on_the_structures_mesh": -0.05, "parting_O15–H16_Å": 1.59, "forming_O1–H16_Å": 1.03, "bonded": "O to 1 Cu (×2); O to 2 Cu"}}, "at_the_top": {"bonds_to_the_slab_Å": {"O6–Cu(s)": [2.13], "O15–Cu(s)": [2.04], "O17–Cu(s)": [2.14]}, "own_bonds_Å": {"O1–C2": 1.29, "C2–C3": 1.38, "C3–C5": 1.42, "C5–O6": 1.25, "C5–C7": 1.55, "C7–F8": 1.36, "C7–F9": 1.35, "C7–F10": 1.34, "C2–C11": 1.54, "C11–F12": 1.35, "C11–F13": 1.35, "C11–F14": 1.35, "O15–O17": 1.5}, "bader_charge_e": -0.79, "bader_charges_e": {"O1": -1.13, "C2": 0.74, "C3": -0.02, "C5": 0.9, "O6": -1.11, "C7": 1.74, "F8": -0.63, "F9": -0.62, "F10": -0.64, "C11": 1.77, "F12": -0.61, "F13": -0.63, "F14": -0.63, "O15": -0.57, "O17": -0.62}, "work_function_eV": {"clean": 5.04, "with_it": 4.95}, "d_band_centre_of_the_bonded_atoms_when_clean_eV": -2.45, "largest_move_of_a_slab_atom_Å": 0.11, "wavenumbers_cm-1": "51i 16 19 27 31 34 52 78 88 96 123 139 166 181 207 217 239 243 294 297 326 345 408 424 467 486 503 544 560 638 691 712 729 732 785 805 900 1048 1065 1084 1108 1121 1136 1141 1174 1211 1217 1277 1470 1504 1596 1791 3129 3540", "structure_Å": "O1 0.00 0.00 2.97; C2 -0.42 1.06 3.59; C3 0.18 2.29 3.75; H4 -0.31 2.99 4.43; C5 1.38 2.70 3.12; O6 1.99 2.12 2.20; C7 1.96 4.05 3.62; F8 1.12 5.07 3.30; F9 2.10 4.05 4.97; F10 3.16 4.32 3.08; C11 -1.78 0.79 4.24; F12 -1.70 -0.21 5.14; F13 -2.68 0.42 3.29; F14 -2.28 1.88 4.87; O15 2.13 -0.52 1.88; H16 1.00 -0.05 2.53; O17 1.93 -1.99 2.09; H18 2.80 -2.25 2.47; Cu(s) 1.75 1.99 0.08; Cu(s) 3.06 -0.26 0.08; Cu(s) 1.76 -2.58 0.03"}}, "notes": ["Whatever has over nine atoms other than H is in a wider cell than the rest. Each energy is taken against its own cell's clean slab.", "In r²SCAN+rVV10, optB88-vdW the top lies below the reactants or the products, so the barrier is only the rise to the higher of those."], "notes_on_the_results": {"doubts": ["The minimum just before the top, with the reactants side by side, lies 0.27 eV below them apart, so the barrier from there is that much higher."]}, "run_times": ["a search for a fragment's poses with the learned potential PET-MAD (114 atoms): 952 s on 16 vCPUs (AMD EPYC).", "a search for a step's saddles with the learned potential PET-MAD (118 atoms): 2,130 s on 16 vCPUs (AMD EPYC).", "rev-vdW-DF2 search for a saddle and its ends in our DFT code, with the learned potential PET-MAD choosing the steps, 2 runs (118 atoms): 1,255 to 7,626 s each on 16 vCPUs (AMD EPYC, Intel Xeon).", "rev-vdW-DF2 relaxation of a slab in our DFT code (100 atoms): 52 s on 16 vCPUs (AMD EPYC).", "rev-vdW-DF2 single point on a slab in our DFT code, with a search for lower electronic states, 3 runs (100 to 118 atoms): 39 to 2,176 s each on 16 vCPUs (AMD EPYC, Intel Xeon).", "r²SCAN+rVV10 single point on a slab in our DFT code, with a search for lower electronic states, 2 runs (100 to 118 atoms): 264 to 404 s each on 16 vCPUs (AMD EPYC).", "optB88-vdW single point on a slab in our DFT code, with a search for lower electronic states, 2 runs (100 to 118 atoms): 194 to 376 s each on 16 vCPUs (Intel Xeon).", "RPBE single point on a slab in our DFT code, with a search for lower electronic states, 2 runs (100 to 118 atoms): 106 to 118 s each on 16 vCPUs (Intel Xeon).", "searches for saddles and their ends with a learned potential, and not DFT (118 atoms): 24 s on one shared H100.", "rev-vdW-DF2 force constants of an adsorbate by finite differences in our DFT code, 3 runs (118 atoms): 1,014 to 2,238 s each on 16 vCPUs (AMD EPYC, Intel Xeon)."]}